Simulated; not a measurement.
{"formula": "U2CmO6", "space_group": "Cc", "property": "electric field gradients and quadrupole couplings", "method": {"name": "r²SCAN+U (U = 1 eV on uranium)", "program": "dft", "known_error": "In our tests on 74 crystals, none a known magnet or with a U, 83 quadrupole couplings lay typically 10% from the measured ones, but small ones can be far off, and in four salts with nearly degenerate d orbitals Fe's Mössbauer splittings were mostly 1.6 to 3 times too large."}, "notes": ["The gradients are for atoms at rest. Vzz is the tensor's principal value of largest size. A coupling is the size of eQVzz/h, for the isotope's tabulated quadrupole moment Q (Stone, IAEA, INDC(NDS)-0833, 2021). A site's number counts its element's sites in the structure's order.", "Spin–orbit coupling is left out, which can move the gradients at and beside U and Cm. In our tests it moved some heavy elements' by next to nothing, and Bi's in Bi₂Se₃ by over half.", "The gradients are those of the magnetic state, whose order, uneven filling of the orbitals or slight distortion can give a site a gradient or an asymmetry that the structure's symmetry forbids. Where it makes a site's atoms differ, the largest is given. An NQR line leaves out the hyperfine field of that order, which would split it.", "The remaining notes are on the crystal's structure and ground state.", "Nearly all the compounds of Cm from which the hull is built are copies of like elements' compounds, so a missing competing phase is likelier than usual.", "The ground state's moments on uranium are the spins alone, without the orbital moments that spin–orbit coupling brings. The real moments on uranium, and their order, may be quite different, or they may vanish.", "In our tests on UO₂, CeO₂ and CeF₃, the gap in r²SCAN+U was about 1 to 3 eV too narrow (against the measured gaps in Chen and Kaltsoyannis, J. Phys. Chem. C 126, 11426, 2022; Lukens et al., Chemical Science, 2023; and Itoh et al., Journal of Luminescence, 2009).", "With spin–orbit coupling a gap in r²SCAN+U is usually too narrow, so it needn't be nearer the real one than the gap without.", "r²SCAN+U can choose the wrong magnetic order, or give one to a crystal that really has none.", "With a U, an order of the f orbitals can distort a crystal far more than it really does."], "caution": "The crystal's structure or ground state is in some doubt; see the notes after the results.", "values": {"sites": {"U1": {"Vzz_1e21_V_per_m2": null}, "U2": {"Vzz_1e21_V_per_m2": null}, "Cm": {"Vzz_1e21_V_per_m2": null}, "O1": {"Vzz_1e21_V_per_m2": 1.39, "asymmetry": 0.19, "Vzz_axis": "towards a neighbouring U", "isotope": "17O", "quadrupole_coupling_size_MHz": 0.86, "highest_NQR_line_MHz": 0.256}, "O2": {"Vzz_1e21_V_per_m2": -0.62, "asymmetry": 0.29, "Vzz_axis": "at 85° to its shortest bond (to U)", "isotope": "17O", "quadrupole_coupling_size_MHz": 0.384, "highest_NQR_line_MHz": 0.113}, "O3": {"Vzz_1e21_V_per_m2": -0.84, "asymmetry": 0.58, "Vzz_axis": "at 75° to its shortest bond (to U)", "isotope": "17O", "quadrupole_coupling_size_MHz": 0.519, "highest_NQR_line_MHz": 0.147}, "O4": {"Vzz_1e21_V_per_m2": 0.86, "asymmetry": 0.59, "Vzz_axis": "towards a neighbouring U", "isotope": "17O", "quadrupole_coupling_size_MHz": 0.53, "highest_NQR_line_MHz": 0.15}, "O5": {"Vzz_1e21_V_per_m2": -0.65, "asymmetry": 0.37, "Vzz_axis": "at 16° to its shortest bond (to U)", "isotope": "17O", "quadrupole_coupling_size_MHz": 0.405, "highest_NQR_line_MHz": 0.118}, "O6": {"Vzz_1e21_V_per_m2": 0.8, "asymmetry": 0.34, "Vzz_axis": "at 84° to its shortest bond (to U)", "isotope": "17O", "quadrupole_coupling_size_MHz": 0.492, "highest_NQR_line_MHz": 0.145}}}, "structure": {"cell": {"a": 19.622, "b": 3.907, "c": 6.81, "beta": 109.95}, "sites": [["U", "4a", 0, 0.2378, 0], ["U", "4a", 0.167, 0.2525, 0.5003], ["Cm", "4a", 0.3343, 0.2555, 0.0006], ["O", "4a", 0.05, 0.2688, 0.3832], ["O", "4a", 0.1291, 0.2217, 0.1294], ["O", "4a", 0.1979, 0.2763, 0.8657], ["O", "4a", 0.2801, 0.2385, 0.6144], ["O", "4a", 0.3792, 0.243, 0.3774], ["O", "4a", 0.4668, 0.2658, 0.1318]], "relaxed_in": "r²SCAN+U (U = 1 eV on uranium)", "starting_structure": "a guess, made by putting other elements into another crystal's structure, with its cell estimated from like compounds, by learned potentials and a fit to DFT's volumes"}, "ground_state": {"method": "r²SCAN+U", "program": "dft", "energy_above_hull_meV_per_atom": 11, "magnetic_order": "ferromagnetic", "kind_of_order_is_decided_in_this_method": false}, "notes_on_the_results": {"notes": ["In 10²¹ V/m², Vzz comes out as −10.1 (asymmetry 0.24) at U1, +29.5 (asymmetry 0.44) at U2 and −3.16 (asymmetry 0.61) at Cm. That isn't given as a value, since the f shell may be partly filled, and this calculation can't be relied on for which of its orbitals are filled.", "By Löwdin's projections, O1's p orbital along the axis of Vzz holds 1.56 electrons, and the two across it 1.62 each on average; O3's p orbital along the axis of Vzz holds 1.64 electrons, and the two across it 1.59 each on average; O4's p orbital along the axis of Vzz holds 1.56 electrons, and the two across it 1.63 each on average. These counts move charge from anions to cations, so they compare only between sites with like neighbours, and to about 0.03 electron. In our tests an imbalance of under 0.2 electron followed the gradient poorly.", "The remaining notes are on the crystal's structure and ground state.", "The crystal's relaxation began in space group P-3m1 with 9 atoms in the primitive cell, and didn't keep that symmetry.", "The magnetic order is undecided, since an order that lay near or below parallel spins in rougher runs has no final run on this structure.", "The electrons with a U may settle in several states, and this is the lowest that a search found in this cell."]}, "run_times": {"this_property": ["r²SCAN+U single point with electric field gradients (36 atoms, 100 k-points, spin-polarised): 22 min on 16 vCPUs (Intel Xeon).", "r²SCAN+U single point (36 atoms, 100 k-points, spin-polarised): 20 min on 16 vCPUs (Intel Xeon).", "Together these used 11 vCPU-hours."]}}